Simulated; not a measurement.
{"formula": "Cr2O3", "space_group": "R-3c", "property": "the band gap in LAK, TASK, mTASK or HLE17, semilocal stand-ins for a hybrid", "method": {"name": "a meta-GGA made for gaps, starting from the crystal as relaxed in r²SCAN+U (U = 1 eV on Cr)", "program": "VASP 6.6.1", "settings": {"functional": "mTASK"}, "run_in": "mTASK", "in_general": "Each meta-GGA is self-consistent on the ground state's structure and magnetic order, without spin–orbit coupling. In our tests against measured gaps, mean errors for s–p semiconductors and wide-gap insulators were: TASK +0.1 and −0.5 eV, mTASK +0.4 and +0.5, LAK −0.2 and −2.4, HLE17 −0.3 and −1.7, and r²SCAN −0.6 and −2.5. All were low for oxides with empty d shells, and TASK averaged −0.7 in oxides and fluorides. VASP gives the levels, and our own scripts find the band edges. Any check in GPAW calls Libxc through a wrapper of our own for LAK and HLE17, and makes some of its PAW files afresh."}, "values": {"band_gap_in_mTASK_in_eV": 2.68, "excess_of_the_least_direct_gap_over_the_band_gap_in_mTASK_in_eV": 0.04}, "structure": {"cell": {"a": 4.966, "c": 13.635}, "sites": [["Cr", "12c", 0, 0, 0.1525], ["O", "18e", 0.3057, 0, 0.25]], "relaxed_in": "r²SCAN+U (U = 1 eV on Cr)", "starting_structure": "a measured one from the Crystallography Open Database"}, "notes_on_the_results": {"notes": ["Band gap in mTASK, by VASP, on the structure and in the magnetic order that r²SCAN+U gave: 2.68 eV, indirect, from a point near k = (0.2, 0.2, 0) to a point near k = (0.01, 0.4, 0.76). The least direct gap is 2.72 eV, at the zone-boundary point k = (0, 0.5, 1). Here k is in the reciprocal axes of the conventional cell.", "Band gap in r²SCAN+U itself, by our DFT code in the ground state: 3.03 eV, indirect, from a point near k = (0.2, 0.2, 0) to a point near k = (0, 0.37, 0.67).", "Moments within atomic spheres in mTASK: Cr 2.54 μB (r²SCAN+U has 2.40)."]}, "run_times": {"this_calculation": ["VASP, mTASK ground state and band-edge search, including its r²SCAN start (10 atoms, 98 k-points, spin-polarised): 13 min on 16 vCPUs (AMD EPYC)."]}}